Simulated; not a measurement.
{"material": "ZrO2 with La on 6.25% of the cation sites and compensating vacancies on 1.56% of the O sites, as a (001) film at -1% biaxial strain", "series": ["Fluorite oxides with 2 La on cation sites and 1 anion vacancy, in a cell of 32 formula units, as a (001) film at -1% strain: the host changes", "ZrO2 with 2 X on cation sites and 1 anion vacancy, in a cell of 32 formula units, as a (001) film at -1% strain: the element X changes", "ZrO2 with 2 La on cation sites and 1 anion vacancy, in a cell of 32 formula units, as a (001) film: the strain changes"], "method": "Plane-wave PAW DFT in our DFT code, with static nuclei, in a neutral periodic cell of 32 formula units, Zr30La2O63. Structures were searched with the learned potential PET-MAD, which also proposed the steps, and relaxed on r²SCAN+rVV10's forces at the k-point (¼, ¼, ¼). Values in r²SCAN, PBEsol and LDA are each relaxed again in that functional, on its own lattice, and HSE06's are single points on the r²SCAN+rVV10 structures. Energies, gaps and charges are taken on four k-points that include Γ, after a search for lower electronic states, which also tries spin in the main method, and in the others if the gap is narrow. A gap is between the last filled and the first empty level there, a defect's included. The smooth cutoff is centred at 570 eV, or 510 eV in HSE06. The film is a bulk cell with no surfaces, whose plane is held at this strain from the same composition's stress-free polar phase (positive is tensile). It can stretch and shear out of that plane. The polar phase's long axis is a, its polar and spacer layers alternate along b, and its polar axis is c. Space groups are those of the pure oxides. Each phase was tested for a plateau by relaxing its atoms further, towards 0.001 eV/Å, and then its cell if they moved, and any fall of over 0.5 meV per formula unit was kept. The cations are in one fixed quasi-random arrangement. Coordinations are Hoppe's effective ones, with their weighted bond lengths. PET-MAD tried each compensating vacancy or guest anion on each site in turn, separately in each stress-free phase. The search for the tetragonal phase leans against forms in which Hf and Zr lose their eighth bond, and of two searches for a sevenfold phase, one that keeps it whole is preferred to one that half collapses. Each rival phase is clamped to the same plane, in the lowest of the orientations that fit it best. The polar phase has the film's named orientation, and is listed again in its own lowest one, which is the fair match for its rivals. Lattices are in the first one's axes. The orientations that are tried follow the pure phase's shape and symmetry, so with dopants or vacancies an untried one can lie lower. The other methods keep the main one's orientations, which needn't be their lowest, as the functionals differ in how far they favour a denser one. A phase that wasn't found may last in an orientation that fits less well. Two cells' levels are lined up by the mean electrostatic potential at their O atoms. There is no vibrational, surface or interface energy.", "known_errors": ["The checks against measurements give mean differences, for r²SCAN+rVV10 unless another method is named. Our marks were set beforehand. A value's is in brackets, and changes between compositions or stresses have to be within 50% of their size, with 80% going the right way.", "The polar phase's lattice constants, against measured ones of HfO2 with Ce, Y or Zr and of ZrO2: 0.6% off on 16 values (mark 1%). This met our marks.", "The HSE06 gap, against a film of Hf0.5Zr0.5O2: 6% too high on 1 value (mark 10%). This met our marks.", "The tetragonal phase's energy over the monoclinic's at 0 K, against the heats of that change in hot HfO2 and ZrO2: 28% too high on 2 values (mark 30%); the change is 98% off. This missed our marks.", "Whether the dopants with which one lab found a high remanent polarisation (Y, La, Sr, Ba, Nd, Sm and Er) favour polar over monoclinic HfO2, at 6.25%, more than those with a low one (Al, Ga, In, Mg, Co and Ni): 42 of 42 pairs go the right way. This met our marks. The order within either group wasn't tested.", "Which way HfO2's phases move with more Y, Sr, Ba, Mg or Ce, against experiment: 5 of 6 go the right way. This met our marks. The wrong one is Mg's.", "Other dopants weren't checked, nor the effects of vacancies or strain.", "VASP's r²SCAN+rVV10 differs by 6% on 23 energies (of 36 meV per formula unit on average).", "In undoped crystals, on 33 energies (of 47 meV per formula unit on average), the differences from the RPA are 6% for r²SCAN+rVV10, 33% for r²SCAN, 13% for PBEsol, 35% for LDA and 50% for HSE06.", "A doped cell's stress-free phases are searched twice, the second time harder. So a lower form may remain.", "Another quasi-random arrangement of the dopants changed 84 energies between phases by 24% on average, and 28 meV per formula unit at most."], "energy_over_the_polar_phase_meV_per_formula_unit": {"monoclinic (P2₁/c)": {"r²SCAN+rVV10": -3.6, "r²SCAN": -15.8, "PBEsol": -18.0, "LDA": -5.4, "HSE06": -23.2, "methods_agree_on_the_sign": "yes"}, "antipolar orthorhombic (Pbca)": {"r²SCAN+rVV10": -11.4, "r²SCAN": -8.1, "PBEsol": -8.8, "LDA": -10.3, "HSE06": -5.7, "methods_agree_on_the_sign": "yes"}, "tetragonal (P4₂/nmc)": {"r²SCAN+rVV10": 1.7, "r²SCAN": 5.4, "PBEsol": 0.4, "LDA": -14.6, "HSE06": 4.7, "methods_agree_on_the_sign": "no"}, "best-oriented polar": {"r²SCAN+rVV10": 0.0, "r²SCAN": 0.0, "PBEsol": 0.0, "LDA": 0.0, "HSE06": 0.0, "methods_agree_on_the_sign": "too close to tell"}}, "lowest_of_these": {"r²SCAN+rVV10": "antipolar", "r²SCAN": "monoclinic", "PBEsol": "monoclinic", "LDA": "tetragonal", "HSE06": "monoclinic"}, "changes": {"from": "ZrO2 with La on 6.25% of the cation sites and compensating vacancies on 1.56% of the O sites, as a (001) film at 0% biaxial strain", "the monoclinic (P2₁/c) phase's energy over that of the polar phase in the film's named orientation, in meV per formula unit": {"r²SCAN+rVV10": 3.1, "r²SCAN": 2.5, "PBEsol": 4.1, "LDA": 5.1, "HSE06": 3.5, "methods_agree_on_the_sign": "yes"}, "the antipolar orthorhombic (Pbca) phase's energy over that of the polar phase in the film's named orientation, in meV per formula unit": {"r²SCAN+rVV10": -6.2, "r²SCAN": -7.0, "PBEsol": -5.7, "LDA": -4.9, "HSE06": -7.2, "methods_agree_on_the_sign": "yes"}, "the tetragonal (P4₂/nmc) phase's energy over that of the polar phase in the film's named orientation, in meV per formula unit": {"r²SCAN+rVV10": -4.5, "r²SCAN": -2.9, "PBEsol": -6.0, "LDA": -10.4, "HSE06": -4.2, "methods_agree_on_the_sign": "yes"}, "the best-oriented polar phase's energy over that of the polar phase in the film's named orientation, in meV per formula unit": {"r²SCAN+rVV10": 0.0, "r²SCAN": 0.0, "PBEsol": 0.0, "LDA": 0.0, "HSE06": 0.0, "methods_agree_on_the_sign": "too close to tell"}, "the polar phase's gap, in eV": {"r²SCAN+rVV10": 0.04, "r²SCAN": 0.03, "PBEsol": 0.02, "LDA": 0.03, "HSE06": 0.04, "methods_agree_on_the_sign": "too close to tell"}, "the polar phase's last filled and first empty levels, in eV": {"HSE06": [0.02, 0.06]}}, "phases": {"polar orthorhombic (Pca2₁)": {"search": "PET-MAD relaxed 17 starts, of which 17 kept this phase, and r²SCAN+rVV10 refined 1.", "r²SCAN+rVV10": {"a_b_c_A": [5.247, 5.036, 5.164], "angles_deg": [89.8, 89.9, 90.0], "volume_per_cation_site_A3": 34.11, "by_element": {"La": {"coordination": 6.6, "bond_A": 2.389, "bader_charge_e": 2.14}, "Zr": {"coordination": 6.6, "bond_A": 2.137, "bader_charge_e": 2.68}, "O": {"coordination": 3.3, "bond_A": 2.142, "bader_charge_e": -1.34}}, "mean_anion_shifts_from_fluorite_A": {"tetragonal_along_a": 0.345, "polar_along_c": 0.284, "antipolar_along_c": 0.28}, "mean_stress_in_the_plane_GPa": -4.2, "rms_shift_from_the_pure_phase_A": 0.14}, "r²SCAN": {"a_b_c_A": [5.264, 5.048, 5.177], "angles_deg": [89.7, 89.9, 90.0]}, "PBEsol": {"a_b_c_A": [5.231, 5.025, 5.152], "angles_deg": [89.7, 89.9, 90.0]}, "LDA": {"a_b_c_A": [5.187, 4.991, 5.114], "angles_deg": [89.7, 89.9, 90.0]}, "gap_eV": {"r²SCAN+rVV10": 3.88, "r²SCAN": 3.91, "PBEsol": 3.41, "LDA": 3.4, "HSE06": 4.94}, "lowest_sites_found": [{"what": "anion vacancy", "bonded_sites": ["La", "Zr", "Zr"], "nearest_dopant_A": 2.0}]}, "monoclinic (P2₁/c)": {"search": "PET-MAD relaxed 18 starts, of which 18 kept this phase, and r²SCAN+rVV10 refined 2.", "r²SCAN+rVV10": {"a_b_c_A": [5.247, 5.036, 5.329], "angles_deg": [97.6, 90.1, 90.0], "volume_per_cation_site_A3": 34.89, "by_element": {"La": {"coordination": 6.1, "bond_A": 2.357, "bader_charge_e": 2.13}, "Zr": {"coordination": 6.6, "bond_A": 2.133, "bader_charge_e": 2.67}, "O": {"coordination": 3.3, "bond_A": 2.138, "bader_charge_e": -1.34}}, "mean_stress_in_the_plane_GPa": -4.7}, "r²SCAN": {"a_b_c_A": [5.264, 5.048, 5.368], "angles_deg": [97.9, 90.1, 90.0]}, "PBEsol": {"a_b_c_A": [5.231, 5.025, 5.34], "angles_deg": [98.1, 90.1, 90.0]}, "LDA": {"a_b_c_A": [5.187, 4.991, 5.284], "angles_deg": [98.0, 90.1, 90.0]}, "gap_eV": {"r²SCAN+rVV10": 4.0, "r²SCAN": 4.03, "PBEsol": 3.52, "LDA": 3.48, "HSE06": 5.05}, "last_filled_and_first_empty_levels'_shifts_from_the_polar_phase_eV": {"HSE06": [-0.06, 0.04]}, "lowest_sites_found": [{"what": "anion vacancy", "bonded_sites": ["La", "Zr", "Zr"], "nearest_dopant_A": 2.1}]}, "antipolar orthorhombic (Pbca)": {"search": "PET-MAD relaxed 19 starts, of which 19 kept this phase, and r²SCAN+rVV10 refined 3.", "r²SCAN+rVV10": {"a_b_c_A": [5.247, 5.036, 5.152], "angles_deg": [90.4, 90.2, 90.0], "volume_per_cation_site_A3": 34.03, "by_element": {"La": {"coordination": 6.6, "bond_A": 2.388, "bader_charge_e": 2.13}, "Zr": {"coordination": 6.7, "bond_A": 2.143, "bader_charge_e": 2.68}, "O": {"coordination": 3.4, "bond_A": 2.146, "bader_charge_e": -1.34}}, "mean_stress_in_the_plane_GPa": -2.9}, "r²SCAN": {"a_b_c_A": [5.264, 5.048, 5.165], "angles_deg": [90.4, 90.2, 90.0]}, "PBEsol": {"a_b_c_A": [5.231, 5.025, 5.141], "angles_deg": [90.4, 90.2, 90.0]}, "LDA": {"a_b_c_A": [5.187, 4.991, 5.102], "angles_deg": [90.4, 90.2, 90.0]}, "gap_eV": {"r²SCAN+rVV10": 3.95, "r²SCAN": 4.0, "PBEsol": 3.5, "LDA": 3.47, "HSE06": 5.02}, "last_filled_and_first_empty_levels'_shifts_from_the_polar_phase_eV": {"HSE06": [-0.05, 0.02]}, "lowest_sites_found": [{"what": "anion vacancy", "bonded_sites": ["La", "Zr", "Zr"], "nearest_dopant_A": 2.0}]}, "tetragonal (P4₂/nmc)": {"search": "PET-MAD relaxed 18 starts, of which 18 kept this phase, and r²SCAN+rVV10 refined 4.", "r²SCAN+rVV10": {"a_b_c_A": [5.247, 5.036, 5.141], "angles_deg": [89.3, 90.0, 90.0], "volume_per_cation_site_A3": 33.96, "by_element": {"La": {"coordination": 7.2, "bond_A": 2.409, "bader_charge_e": 2.14}, "Zr": {"coordination": 6.5, "bond_A": 2.145, "bader_charge_e": 2.69}, "O": {"coordination": 3.3, "bond_A": 2.154, "bader_charge_e": -1.35}}, "mean_stress_in_the_plane_GPa": -3.0, "rms_shift_from_the_pure_phase_A": 0.16, "share_of_Hf_and_Zr_with_eight_bonds_of_those_that_vacancies_allow": 0.95}, "r²SCAN": {"a_b_c_A": [5.264, 5.048, 5.154], "angles_deg": [89.3, 89.9, 90.0]}, "PBEsol": {"a_b_c_A": [5.231, 5.025, 5.126], "angles_deg": [89.4, 89.9, 90.0]}, "LDA": {"a_b_c_A": [5.187, 4.991, 5.082], "angles_deg": [89.4, 90.0, 90.0]}, "gap_eV": {"r²SCAN+rVV10": 4.35, "r²SCAN": 4.38, "PBEsol": 3.89, "LDA": 3.9, "HSE06": 5.48}, "last_filled_and_first_empty_levels'_shifts_from_the_polar_phase_eV": {"HSE06": [-0.05, 0.49]}, "lowest_sites_found": [{"what": "anion vacancy", "bonded_sites": ["La", "Zr", "Zr", "Zr"], "nearest_dopant_A": 2.1}]}, "best-oriented polar": {"search": "PET-MAD relaxed 20 starts, of which 20 kept this phase, and r²SCAN+rVV10 refined 3.", "r²SCAN+rVV10": {"a_b_c_A": [5.247, 5.036, 5.164], "angles_deg": [89.8, 89.9, 90.0], "volume_per_cation_site_A3": 34.11, "by_element": {"La": {"coordination": 6.6, "bond_A": 2.389, "bader_charge_e": 2.13}, "Zr": {"coordination": 6.6, "bond_A": 2.137, "bader_charge_e": 2.68}, "O": {"coordination": 3.3, "bond_A": 2.142, "bader_charge_e": -1.34}}, "mean_stress_in_the_plane_GPa": -4.2}, "r²SCAN": {"a_b_c_A": [5.264, 5.048, 5.177], "angles_deg": [89.7, 89.9, 90.0]}, "PBEsol": {"a_b_c_A": [5.231, 5.025, 5.152], "angles_deg": [89.7, 89.9, 90.0]}, "LDA": {"a_b_c_A": [5.187, 4.991, 5.114], "angles_deg": [89.7, 89.9, 90.0]}, "gap_eV": {"r²SCAN+rVV10": 3.88, "r²SCAN": 3.91, "PBEsol": 3.41, "LDA": 3.4, "HSE06": 4.94}, "last_filled_and_first_empty_levels'_shifts_from_the_polar_phase_eV": {"HSE06": [0.0, 0.0]}}, "non-polar orthorhombic (Pbcn)": {"not_found": "It wasn't found without stress, so it wasn't tried as a film."}}, "r²SCAN+rVV10_structure_of_the_polar_phase": {"cell_A": [[10.494, 0.0, 0.0], [0.0, 10.072, 0.0], [0.011, 0.043, 10.327]], "fractional_positions": {"La": "0.0078 0.9992 0.0084; 0.2474 0.4912 0.2497", "Zr": "0.0156 0.0097 0.4986; 0.9794 0.2476 0.2548; 0.9809 0.2425 0.7517; 0.0124 0.5118 0.0003; 0.0151 0.5115 0.5026; 0.9873 0.7395 0.2520; 0.9822 0.7377 0.7450; 0.2381 0.0175 0.2571; 0.2329 0.0058 0.7448; 0.2612 0.2333 0.9825; 0.2642 0.2390 0.5076; 0.2330 0.5103 0.7493; 0.2665 0.7418 0.9960; 0.2650 0.7446 0.5002; 0.5145 0.0081 0.0025; 0.5169 0.0064 0.5035; 0.5033 0.2369 0.2603; 0.4860 0.2413 0.7526; 0.5129 0.5119 0.9941; 0.5130 0.5131 0.4959; 0.4847 0.7481 0.2473; 0.4835 0.7417 0.7478; 0.7406 0.0084 0.2500; 0.7343 0.0079 0.7515; 0.7620 0.2460 0.0007; 0.7665 0.2423 0.5039; 0.7317 0.5152 0.2500; 0.7311 0.5092 0.7460; 0.7649 0.7369 0.9940; 0.7651 0.7435 0.4993", "O": "0.1450 0.1650 0.1350; 0.1178 0.1542 0.3787; 0.1296 0.1450 0.6250; 0.1244 0.1531 0.8665; 0.0498 0.4164 0.1843; 0.1769 0.4086 0.4574; 0.0615 0.4154 0.6943; 0.1904 0.4171 0.9549; 0.1256 0.6628 0.1191; 0.1172 0.6472 0.3788; 0.1334 0.6452 0.6245; 0.1161 0.6405 0.8711; 0.0726 0.9180 0.2178; 0.1917 0.9218 0.4434; 0.0649 0.9088 0.6789; 0.1925 0.9034 0.9154; 0.3854 0.1410 0.1278; 0.3737 0.1118 0.3778; 0.3852 0.1079 0.6259; 0.3689 0.0985 0.8737; 0.4150 0.3548 0.4080; 0.3133 0.3362 0.6883; 0.4287 0.3424 0.9286; 0.3894 0.6212 0.1171; 0.3735 0.6203 0.3787; 0.3801 0.6034 0.6247; 0.3669 0.6062 0.8714; 0.3234 0.8602 0.1680; 0.4326 0.8488 0.4241; 0.3204 0.8404 0.6757; 0.4399 0.8397 0.9264; 0.6359 0.1443 0.1289; 0.6222 0.1423 0.3821; 0.6345 0.1449 0.6297; 0.6114 0.1447 0.8803; 0.5385 0.4128 0.1755; 0.6713 0.4041 0.4219; 0.5632 0.4078 0.6725; 0.6772 0.4097 0.9253; 0.6328 0.6445 0.1242; 0.6165 0.6478 0.3737; 0.6298 0.6442 0.6218; 0.6175 0.6460 0.8713; 0.5710 0.9147 0.1812; 0.6840 0.9091 0.4271; 0.5671 0.9092 0.6781; 0.6833 0.9130 0.9323; 0.8753 0.1223 0.1373; 0.8672 0.1067 0.3806; 0.8834 0.1058 0.6260; 0.8553 0.1174 0.8704; 0.8021 0.3478 0.1810; 0.9270 0.3452 0.4321; 0.8148 0.3425 0.6782; 0.9348 0.3384 0.9363; 0.8790 0.6093 0.1230; 0.8648 0.6071 0.3724; 0.8792 0.6049 0.6227; 0.8638 0.5936 0.8718; 0.8284 0.8509 0.1662; 0.9335 0.8387 0.4338; 0.8133 0.8404 0.6760; 0.9232 0.8227 0.9127"}}, "run_times": ["one phase's search with PET-MAD, and its r²SCAN+rVV10 relaxations in our DFT code, 10 runs (95 atoms): 494 to 3,604 s each on 4 vCPUs (AMD EPYC).", "tighter r²SCAN+rVV10 relaxations of the phases in our DFT code, 6 runs (95 atoms): 51 to 99 s each on 8 vCPUs (AMD EPYC, AMD EPYC 9755, Intel Xeon 6975P-C).", "one phase's r²SCAN+rVV10 relaxations in our DFT code as a clamped film, with starts and steps from PET-MAD, 5 runs (95 atoms): 234 to 835 s each on 8 vCPUs (AMD EPYC, AMD EPYC 9755, Intel Xeon, Intel Xeon 6975P-C).", "r²SCAN+rVV10 single points in our DFT code, with a search for lower electronic states and Bader charges (95 atoms): 1,629 s on 8 vCPUs (AMD EPYC 9755).", "the phases, bands and saddle relaxed again in r²SCAN, in our DFT code, with steps from PET-MAD (95 atoms): 1,748 s on 8 vCPUs (AMD EPYC 9755).", "tighter r²SCAN relaxations of the phases in our DFT code (95 atoms): 262 s on 8 vCPUs (AMD EPYC 9755).", "r²SCAN single points in our DFT code, with a search for lower electronic states (95 atoms): 646 s on 8 vCPUs (AMD EPYC 9755).", "the phases, bands and saddle relaxed again in PBEsol, in our DFT code, with steps from PET-MAD (95 atoms): 1,318 s on 8 vCPUs (AMD EPYC 9755).", "tighter PBEsol relaxations of the phases in our DFT code (95 atoms): 260 s on 8 vCPUs (AMD EPYC 9755).", "PBEsol single points in our DFT code, with a search for lower electronic states (95 atoms): 158 s on 8 vCPUs (AMD EPYC 9755).", "the phases, bands and saddle relaxed again in LDA, in our DFT code, with steps from PET-MAD (95 atoms): 873 s on 8 vCPUs (AMD EPYC 9755).", "tighter LDA relaxations of the phases in our DFT code (95 atoms): 209 s on 8 vCPUs (AMD EPYC 9755).", "LDA single points in our DFT code, with a search for lower electronic states (95 atoms): 122 s on 8 vCPUs (AMD EPYC 9755).", "HSE06 single points in our DFT code, with a search for lower electronic states, 2 runs (95 atoms): 12 to 60 s each on one H100."]}